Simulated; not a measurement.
{"formula": "MgHf2Pt3", "space_group": "Imma", "property": "relaxed structure and formation energy", "method": {"name": "r²SCAN", "program": "our DFT code", "known_error": "On alloys and other crystals with few anions or none in our tests, it missed measured formation enthalpies by 0.05 eV per atom and volumes by 1.5% on average. Its competing phases and elements may have used any of our builds. Put on one zero, their energies agreed within 0.13 meV per atom in nine of ten, but about one magnetic run in fifty ended in another state."}, "notes": ["A learned potential took the relaxation's first steps, and DFT finished it. No distortion of lower symmetry was looked for, except any that an order of spins or orbitals brings, so the crystal may be unstable against one.", "The values with spin–orbit coupling rest on a further run, with no atom moved. All the others leave it out. In our tests on six compounds, our DFT code and VASP differed by 0.01 eV per atom on average in the coupling's effect on the formation energy.", "The hull is built from a list of measured and predicted phases of these elements, in the same method. Most of those were relaxed by a learned potential and then loosely by DFT, which in a few left the potential's cell as it was.", "In our tests the cohesive energies of 22 transition metals missed by 0.4 eV per atom on average, and a compound carries its elements' errors in proportion.", "The states at the Fermi level are averaged over about 0.1 eV.", "A label such as Hf1 counts that element's sites, in the structure's order.", "The formation energy is relative to hcp Mg, hcp Hf and fcc Pt.", "Our list of phases has no other structure of this formula, so none was compared."], "values": {"formation_energy_eV_per_atom": -1.039, "energy_above_hull_meV_per_atom": 78, "cohesive_energy_eV_per_atom": 6.29, "band_gap_eV": 0.0, "states_at_fermi_level_per_eV_per_atom": 0.53, "unenhanced_sommerfeld_coefficient_mJ_per_K2_per_mol_of_atoms": 1.25, "density_g_per_cm3": 14.91, "volume_Å3_per_atom": 17.94, "magnetic_order": "none", "formation_energy_with_spin_orbit_eV_per_atom": -1.021, "band_gap_with_spin_orbit_eV": 0.0, "states_at_fermi_level_with_spin_orbit_per_eV_per_atom": 0.55, "dimensions_of_bonding": 3, "is_polar": false, "nearest_neighbours_Å": {"Hf–Pt": 2.75, "Mg–Pt": 2.96}, "neighbours": {"Mg": "8 Pt (2 at 2.96, 2 at 2.97 and 4 at 2.99 Å), 2 Mg at 3.08 Å and 4 Hf (2 at 3.24 and 2 at 3.39 Å)", "Hf1": "8 Pt (4 at 2.76 and 4 at 2.86 Å), 2 Mg at 3.24 Å and 4 Hf (2 at 3.35 and 2 at 3.40 Å)", "Hf2": "8 Pt (4 at 2.75, 2 at 2.84 and 2 at 2.87 Å), 4 Hf (2 at 3.28 and 2 at 3.35 Å) and 2 Mg at 3.39 Å", "Pt1": "6 Hf (2 at 2.84 and 4 at 2.86 Å), 2 Mg at 2.96 Å and 6 Pt (4 at 3.17 and 2 at 3.38 Å)", "Pt2": "5 Hf (2 at 2.75, 2 at 2.76 and 1 at 2.87 Å), 3 Mg (1 at 2.97 and 2 at 2.99 Å) and 3 Pt (1 at 2.99 and 2 at 3.17 Å)"}, "lowest_mixture_of_other_formulas": [{"formula": "HfPt", "space_group": "Cmcm", "share_of_atoms": 0.6, "formation_energy_eV_per_atom": -1.221, "structure_is_from": "the Materials Project"}, {"formula": "Mg5HfPt6", "space_group": "Cmmm", "share_of_atoms": 0.4, "formation_energy_eV_per_atom": -0.962, "structure_is_from": "Alexandria"}], "energy_above_that_mixture_meV_per_atom": 78}, "structure": {"cell": {"a": 4.615, "b": 6.763, "c": 13.796}, "sites": [["Mg", "4e", 0, 0.25, 0.1761], ["Hf", "4e", 0, 0.25, 0.4889], ["Hf", "4e", 0, 0.25, 0.8347], ["Pt", "4a", 0, 0, 0], ["Pt", "8h", 0, 0.0291, 0.6574]], "relaxed_in": "r²SCAN", "before_relaxation": {"source": "a calculated one from the Alexandria database", "space_group": "Imma", "cell": {"a": 4.647, "b": 6.757, "c": 13.888}, "sites": [["Mg", "4e", 0, 0.25, 0.1752], ["Hf", "4e", 0, 0.25, 0.4898], ["Hf", "4e", 0, 0.25, 0.8346], ["Pt", "4a", 0, 0, 0], ["Pt", "8h", 0, 0.0268, 0.6583]]}}, "notes_on_the_results": {"notes": ["No lower state came from starting with parallel or opposed spins."]}, "run_times": {"relaxation_and_ground_state": ["The learned potential PET-MAD, first guess at the structure, which DFT may not use (12 atoms): 12 s on 4 vCPUs (Intel Xeon).", "Our DFT code, r²SCAN single point, 8 runs (12 atoms): from 19 s (144 k-points, light settings) to 47 s (144 k-points, spin-polarised, light settings) on 4 vCPUs (Intel Xeon), summing to 4.4 min.", "Our DFT code, r²SCAN single point, 3 runs: from 12 s (12 atoms, 432 k-points) to 17 s (24 atoms, 72 k-points, spin-polarised, light settings) on 16 vCPUs (Intel Xeon), summing to 46 s.", "Our DFT code, r²SCAN relaxation (12 atoms, 192 k-points, 6 steps): 21 s on 16 vCPUs (Intel Xeon).", "Our DFT code, r²SCAN single point with band energies (12 atoms, 192 k-points, bands at 175 k-points): 21 s on 16 vCPUs (Intel Xeon).", "Our DFT code, r²SCAN single point with density of states (12 atoms, 135 k-points, 1,080-point k-mesh for the density of states): 27 s on 16 vCPUs (Intel Xeon).", "Our DFT code, r²SCAN+SOC single point with density of states (12 atoms, 135 k-points, 1,080-point k-mesh for the density of states): 68 s on 16 vCPUs (Intel Xeon).", "Together these used 67 vCPU-minutes."]}}